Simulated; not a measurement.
{"formula": "Pt2Cu2Au", "space_group": "Cmmm", "property": "plasma frequency and Fermi velocity", "method": {"name": "r²SCAN", "program": "The DFT code and BoltzTraP2 26.3.1", "known_error": "In our tests on 28 metals, its plasma frequencies missed the measured ones by 13% in the median and were mostly too high, most of all in the magnets Fe and FeSn, at 1.7 and 2.6 times the measured."}, "notes": ["BoltzTraP2 interpolated the bands from 507 irreducible k-points. The sums over the Fermi surface are at 300 K, without spin–orbit coupling. The plasma frequency is Drude's, unscreened. All electrons are taken to have one mean free path λ, which isn't calculated. Correlations that make electrons heavier are left out."], "values": {"plasma_frequency_eV": 6.47, "rms_fermi_velocity_1e5_m_per_s": 6.24, "resistivity_times_mean_free_path_1e-16_ohm_m2": 8.2, "lowest_plasma_frequency_eV": 5.13, "highest_plasma_frequency_eV": 7.14, "resistivity_times_mean_free_path_along_best_axis_1e-16_ohm_m2": 6.9, "resistivity_times_mean_free_path_along_worst_axis_1e-16_ohm_m2": 12.4}, "structure": {"cell": {"a": 2.735, "b": 19.29, "c": 2.757}, "sites": [["Pt", "4i", 0, 0.19, 0], ["Cu", "4j", 0, 0.4017, 0.5], ["Au", "2a", 0, 0, 0]], "relaxed_in": "r²SCAN", "starting_structure": "a calculated one from the Alexandria database"}, "ground_state": {"method": "r²SCAN", "program": "dft", "energy_above_hull_meV_per_atom": 103, "magnetic_order": "none"}, "notes_on_the_results": {"notes": ["The plasma frequency is 7.14 eV along c, 6.96 along a and 5.13 along b, with a root mean square of 6.47. On their own k-mesh, these sums have 0.60 states per eV and atom at the Fermi level.", "The resistivity times λ is 6.90 × 10⁻¹⁶ Ω m² along c, 7.12 along a and 12.4 along b, with a harmonic mean of 8.20."]}, "run_times": {"this_property": ["r²SCAN single point with band energies, 3 runs (5 atoms, 630 k-points): from 26 s (bands at 189 k-points) to 32 s (bands at 320 k-points) on 4 vCPUs (Intel Xeon), summing to 89 s.", "BoltzTraP2, band interpolation and Boltzmann transport, 2 runs (5 atoms, 8 bands): 14 s (189 irreducible k-points) and 16 s (507 irreducible k-points) on 4 vCPUs.", "Together these used 7.9 vCPU-minutes."]}}